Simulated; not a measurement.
{"formula": "Ba4MnRuO8", "space_group": "Cmmm", "property": "core-level binding energy in X-ray photoemission", "of": {"line": "Ba 3d5/2"}, "method": {"name": "HSE06 without the valence electrons' spin–orbit coupling, with a core electron taken out of one atom in a supercell of 112 atoms, and the valence electrons relaxed (ΔSCF)", "program": "dft", "known_error": "In our tests without moments, this calculation in HSE06 put 15 measured lines of elements past Ti too low by 0.4 to 2.8 eV, and in our runs it put the 3d lines of Ba and Cs about 5 eV below estimates that add r²SCAN's shift to the metal's measured line, so only differences between one element's crystals should be set against measurements."}, "notes": ["The spins were started in the crystal's antiferromagnetic order, but without its U.", "Counted from the valence band's top, an energy tells as much of that top as of the atom's charge, and a spectrum that is counted from the Fermi level would lie higher.", "The sites of Ba are numbered as the structure lists them, and a value without a site is the mean over its atoms.", "The energies are the calculation's own, with no measured line to set their scale. In the supercell, the DFT code's search for a lower state of the electrons was off. Satellites, vibrations and surfaces are left out.", "The remaining notes are on the crystal's structure and ground state.", "r²SCAN+U can choose the wrong magnetic order, or give one to a crystal that really has none."], "caution": "The crystal's structure or ground state is in some doubt; see the notes after the results.", "structure": {"cell": {"a": 5.75, "b": 13.087, "c": 5.748}, "sites": [["Ba", "4i", 0, 0.3557, 0], ["Ba", "4j", 0, 0.1425, 0.5], ["Mn", "2a", 0, 0, 0], ["Ru", "2c", 0.5, 0, 0.5], ["O", "4i", 0, 0.1476, 0], ["O", "4j", 0, 0.3477, 0.5], ["O", "8o", 0.2593, 0, 0.2587]], "relaxed_in": "r²SCAN+U (U = 1.7 eV on Mn)", "starting_structure": "a guess, made by putting other elements into another crystal's structure, and relaxing or resizing it with learned potentials"}, "values": {"binding_energy_from_the_valence_band_top_eV": 774.06, "binding_energy_from_the_valence_band_top_by_site_eV": {"Ba1": 774.07, "Ba2": 774.05}, "counted_from": "the valence band's top"}, "ground_state": {"method": "r²SCAN+U", "program": "dft", "energy_above_hull_meV_per_atom": 0, "magnetic_order": "antiferromagnetic", "kind_of_order_is_decided_in_this_method": false}, "notes_on_the_results": {"notes": ["The same calculation in plain r²SCAN gives a mean of 778.10 eV. Part of that difference is the core's own, and alike in all of the element's crystals.", "The hole leaves the supercell charged. The DFT code adds 0.28 eV for its periodic images, with the electrons' permittivity of 5.6 to 6.2 that it gives in PBEsol+U.", "The remaining notes are on the crystal's structure and ground state.", "The magnetic order is undecided, since the lowest states are too close to rank with confidence.", "The crystal has moments on Ru, which has no U, and in our tests on such compounds the gap in r²SCAN+U was typically a third of HSE06's.", "The ground state leaves out spin–orbit coupling, which is strong on Ru, and can change or remove the moments, and with them the order and any gap."]}, "run_times": {"this_property": ["HSE06 single point (28 atoms, 24 k-points, spin-polarised): 9.1 min on 16 vCPUs (AMD EPYC).", "PBEsol+U DFPT permittivity and Born charges with their ground state (28 atoms, 72 k-points, further k-points of its own for the field's response, spin-polarised): 2.4 min on 16 vCPUs (Intel Xeon).", "pydefect, image-charge correction: 1 s on 4 vCPUs (Intel Xeon).", "HSE06 ΔSCF core-level binding energy from a ground state and a core-hole run, 2 runs (112 atoms, 6 k-points, spin-polarised): 92 to 95 min each on 32 vCPUs (AMD EPYC).", "r²SCAN+U single point (28 atoms, 24 k-points, spin-polarised): 22 s on 4 vCPUs (Intel Xeon).", "r²SCAN single point (28 atoms, 24 k-points, spin-polarised): 87 s on 4 vCPUs (Intel Xeon).", "r²SCAN ΔSCF core-level binding energy from a ground state and a core-hole run, 2 runs (112 atoms, 6 k-points, spin-polarised): 14 to 16 min each on 16 vCPUs (AMD EPYC).", "Together these used 111 vCPU-hours."]}}